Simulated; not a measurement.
{"formula": "Sr2Ge2Bi", "space_group": "Cmmm", "property": "electric field gradients and quadrupole couplings", "method": {"name": "r²SCAN+rVV10", "program": "dft", "known_error": "In our tests on 74 crystals, 83 quadrupole couplings of various elements lay typically 10% from the measured ones, and within 25% four times in five, though small ones can be far off."}, "notes": ["The gradients are for atoms at rest. Vzz is the tensor's principal value of largest size. A coupling is the size of eQVzz/h, for the isotope's tabulated quadrupole moment Q (Stone, IAEA, INDC(NDS)-0833, 2021, and for Bi arXiv:2503.19488). The gradients are calculated with harder PAW data than usual, which can change the gradients at elements other than Bi by about a tenth.", "Spin–orbit coupling is left out, which can move the gradients at and beside Bi. In our tests it moved some heavy elements' by next to nothing, and Bi's in Bi₂Se₃ by over half."], "caution": "Some of these results are doubtful; see the notes after them.", "structure": {"cell": {"a": 4.216, "b": 14.927, "c": 4.53}, "sites": [["Sr", "4i", 0, 0.1287, 0], ["Ge", "4j", 0, 0.2978, 0.5], ["Bi", "2c", 0.5, 0, 0.5]], "relaxed_in": "r²SCAN+rVV10", "starting_structure": "a calculated one, made by putting other elements into a structure from the Materials Project or the Crystallography Open Database and relaxing it with the learned potential PET-OMat"}, "values": {"sites": {"Sr": {"Vzz_1e21_V_per_m2": -2.1, "asymmetry": 0.81, "isotope": "87Sr", "quadrupole_coupling_size_MHz": 15.5, "highest_NQR_line_MHz": 2.44}, "Ge": {"Vzz_1e21_V_per_m2": -11.1, "asymmetry": 0.01, "isotope": "73Ge", "quadrupole_coupling_size_MHz": 52.6, "highest_NQR_line_MHz": 8.77}, "Bi": {"Vzz_1e21_V_per_m2": 104, "asymmetry": 0.01, "Vzz_axis": "along b (towards a neighbouring Ge)", "isotope": "209Bi", "quadrupole_coupling_size_MHz": 1058, "highest_NQR_line_MHz": 176}}}, "ground_state": {"method": "r²SCAN+rVV10", "program": "dft", "energy_above_hull_meV_per_atom": 43, "magnetic_order": "none"}, "notes_on_the_results": {"notes": ["By Löwdin's projections, Bi's p orbital along the axis of Vzz holds 0.81 electrons, and the two across it 1.31 each on average. These counts move charge from anions to cations, so they compare only between sites with like neighbours, and to about 0.03 electron. In our tests such counts followed large changes of a gradient, but not always those of about 10%.", "At Sr and Ge, a coarser mesh of k-points may change the gradient by up to a quarter, or by 0.04 × 10²¹ V/m² where it is small.", "Where the asymmetry is near 1, Vzz's sign and axis say little."]}, "run_times": {"this_property": ["r²SCAN+rVV10 single point with electric field gradients, 2 runs (5 atoms, 800 eV cutoff): 20 s (1,350 k-points) and 23 s (2,880 k-points) on 16 vCPUs (AMD EPYC).", "r²SCAN+rVV10 single point (5 atoms, 672 k-points): 18 s on 4 vCPUs (AMD EPYC).", "Together these used 13 vCPU-minutes."]}}